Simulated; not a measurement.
{"material": "amorphous Y₂O₃ on monolayer MoSe₂", "family": "amorphous insulators on monolayer channels", "design": {"channel": "MoSe2", "host": "Y", "guest": null, "share": 0.4, "nitrogen": 0}, "what": "one periodic stack of partly crystallised Y₂O₃ and monolayer MoSe₂, with two interfaces", "formula": "Mo12Y46H8O73Se24", "method": "A stack is periodic, with one perfect trigonal prismatic sheet of 12 formula units between the two faces of a film of the insulator. The film was melted and quenched alone by the learned potential PET-MAD, with every mass set to 25 u, and four hydrogens on each face, which extra anions balance (two H₂O in an oxide). Restraints kept it within 21 Å, the anions apart, and each hydrogen on an anion near its face. That potential, with D3's dispersion, laid the sheet on the film and set the stack's height. Then r²SCAN+rVV10 relaxed its atoms for up to about eight steps at Γ, and r²SCAN at one other k-point lined up the sheet and the film's middle by the potentials at their atoms. The insulator's edges are medians over 6 cells of the glass alone, which PET-MAD quenched and r²SCAN relaxed. They are from PBE0 with 1/ε∞ of exact exchange, in one snapshot of PET-MAD's zero-point and 300 K vibrations. The sheet is cut from the 2H crystal, as r²SCAN+rVV10 relaxes that. Its edges are the free sheet's in HSE06, each moved as spin–orbit coupling moves r²SCAN's. The code is our DFT code, but for the crystal, the spin–orbit shifts and the glass's ε∞, which are VASP's.", "check_against_measurements": {"summary": "This method failed its check, against 20 barriers for holes by photoemission on MoS₂ and WS₂ of one or more layers. A change of insulator was 1.31 eV off (root mean square), where 0.5 was allowed and predicting no change gives 1.28. The values were 1.0 eV off, and the worst, one each of TiO₂ and ZnO, 2.5 eV. Three changes of channel on silica were 0.95 eV off, against 0.57. Six conduction edges by internal photoemission were from 0.4 eV too low to 1.4 eV too high. These figures are from before hydrogen was tethered to the anions in the melt. The channel's gap, which the barrier for electrons subtracts, is unchecked, as are the density, the permittivity and the bonds.", "properties": {}}, "caveats": ["The barriers rest on the dipoles of the film's faces, which the potential and the assumed amount of hydrogen set, and the standard errors leave that out. The potential feels no long-range field, and nothing keeps a film unpolarised. So a stack's barriers are for the film's middle, between faces whose own can differ by 2 eV. An insulator that is grown on a sheet may meet it quite differently, and its screening of the sheet's gap isn't included.", "A stack has a gap if r²SCAN gives it over 0.3 eV at its one k-point. The others are averaged in, and the mean is unsound if they are the majority.", "By our own rule, a cell is partly crystallised if its cations' strongest Bragg peak is over half a perfect crystal's. Glassy ones have 0.15 to 0.4 of it, and some lie between.", "The hybrid's gaps of these glasses can miss those of real films by about 2 eV either way. Silica's is 9.9 eV against a measured 8.9 (Afanas'ev and Stesmans, 2000).", "The quick quench leaves defects in some films, such as molecules of water, or silicon with under four anions."], "this_stack": {"electron_barrier_ev": 2.511, "hole_barrier_ev": 1.155, "r2scan_gap_at_one_k_point_ev": 1.596}, "mean_of_all_stacks": {"electron_barrier_ev": 2.875, "hole_barrier_ev": 0.791, "percent_with_a_gap": 100.0}, "partly_crystallised": true, "strongest_bragg_peak_of_the_cations": 0.557, "closest_pair_across_without_hydrogen": {"atoms": "Se–O", "angstrom": 3.03}, "hydrogens_on_no_anion": 0, "oxygens_with_two_or_more_hydrogens": 0, "quench_ps": 14.1, "structure_from_learned_potential": {"lattice_angstrom": [[11.46, 0.0, 0.0], [-5.73, 9.924, 0.0], [0.0, 0.0, 24.787]], "sites_fractional": [["Mo", 0.148, 0.669, 0.0661], ["Se", 0.8142, 0.3371, 0.9997], ["Se", 0.8172, 0.3393, 0.1334], ["Mo", 0.3135, 0.0023, 0.0668], ["Se", 0.9786, 0.6711, 0.0017], ["Se", 0.9822, 0.6712, 0.1324], ["Mo", 0.1485, 0.171, 0.067], ["Se", 0.8153, 0.8385, 0.0001], ["Se", 0.815, 0.8372, 0.1346], ["Mo", 0.314, 0.5029, 0.066], ["Se", 0.9806, 0.1699, 0.0003], ["Se", 0.9829, 0.1723, 0.134], ["Mo", 0.4797, 0.8349, 0.0672], ["Se", 0.148, 0.5033, 0.9986], ["Se", 0.1482, 0.5035, 0.1331], ["Mo", 0.4808, 0.3388, 0.0667], ["Se", 0.1487, 0.0038, 0.0001], ["Se", 0.1489, 0.005, 0.1342], ["Mo", 0.6496, 0.6707, 0.0669], ["Se", 0.3141, 0.3364, 0.9996], ["Se", 0.3142, 0.3382, 0.1335], ["Mo", 0.8172, 0.004, 0.0678], ["Se", 0.4834, 0.6709, 0.9999], ["Se", 0.4801, 0.6679, 0.1326], ["Mo", 0.649, 0.1728, 0.0678], ["Se", 0.3149, 0.8358, 0.9998], ["Se", 0.3124, 0.8345, 0.1332], ["Mo", 0.8127, 0.5026, 0.0669], ["Se", 0.4826, 0.1716, 0.0011], ["Se", 0.4778, 0.1707, 0.1328], ["Mo", 0.9813, 0.8397, 0.0674], ["Se", 0.6474, 0.5039, 0.9994], ["Se", 0.6477, 0.5037, 0.1341], ["Mo", 0.9821, 0.3379, 0.0663], ["Se", 0.648, 0.0041, 0.0027], ["Se", 0.6478, 0.0033, 0.1337], ["O", 0.2379, 0.4711, 0.5182], ["O", 0.3864, 0.7025, 0.8819], ["O", 0.989, 0.6912, 0.635], ["Y", 0.6206, 0.3994, 0.5166], ["Y", 0.5945, 0.7922, 0.8453], ["Y", 0.8346, 0.2603, 0.7184], ["Y", 0.5022, 0.8402, 0.4156], ["O", 0.4205, 0.3811, 0.5364], ["Y", 0.8496, 0.256, 0.4944], ["Y", 0.315, 0.1857, 0.5731], ["O", 0.0113, 0.7189, 0.4196], ["O", 0.5108, 0.177, 0.5462], ["Y", 0.2655, 0.4556, 0.6023], ["Y", 0.2, 0.4957, 0.3734], ["O", 0.489, 0.6063, 0.7956], ["Y", 0.9173, 0.468, 0.6014], ["O", 0.4077, 0.1608, 0.6484], ["O", 0.0634, 0.3628, 0.8576], ["O", 0.3667, 0.3665, 0.8622], ["O", 0.2798, 0.3608, 0.4143], ["Y", 0.7795, 0.9288, 0.4907], ["O", 0.794, 0.2443, 0.5764], ["Y", 0.971, 0.4845, 0.8242], ["Y", 0.572, 0.1592, 0.4003], ["O", 0.7581, 0.714, 0.6794], ["O", 0.6322, 0.7564, 0.4079], ["O", 0.9192, 0.0247, 0.4138], ["Y", 0.4593, 0.9747, 0.5211], ["O", 0.2673, 0.1832, 0.7576], ["O", 0.3951, 0.9693, 0.4368], ["Y", 0.9189, 0.7998, 0.841], ["O", 0.8504, 0.7869, 0.5023], ["O", 0.7418, 0.071, 0.6661], ["Y", 0.3725, 0.3418, 0.3358], ["O", 0.1808, 0.0646, 0.5086], ["O", 0.7081, 0.3189, 0.4574], ["Y", 0.6128, 0.6729, 0.3177], ["O", 0.9668, 0.4814, 0.5082], ["O", 0.9567, 0.4854, 0.7355], ["Y", 0.8442, 0.7405, 0.5922], ["Y", 0.4203, 0.5174, 0.4705], ["Y", 0.5694, 0.8158, 0.6029], ["O", 0.7105, 0.0272, 0.8755], ["O", 0.4724, 0.2129, 0.3372], ["Y", 0.1616, 0.5572, 0.7092], ["Y", 0.6483, 0.012, 0.2668], ["Y", 0.5921, 0.1209, 0.8259], ["O", 0.5924, 0.4644, 0.7372], ["O", 0.5955, 0.9952, 0.3509], ["O", 0.8172, 0.9, 0.7996], ["O", 0.8427, 0.6028, 0.8015], ["O", 0.7901, 0.534, 0.3623], ["Y", 0.688, 0.3839, 0.2973], ["O", 0.2409, 0.8341, 0.5309], ["Y", 0.1394, 0.2173, 0.7034], ["Y", 0.8125, 0.5649, 0.7132], ["O", 0.3107, 0.6491, 0.4335], ["Y", 0.8075, 0.9261, 0.7118], ["O", 0.5358, 0.8293, 0.5119], ["O", 0.7611, 0.2793, 0.3535], ["O", 0.5773, 0.8062, 0.6974], ["O", 0.6076, 0.5181, 0.4523], ["O", 0.6363, 0.1985, 0.2438], ["Y", 0.2719, 0.8018, 0.8423], ["Y", 0.7963, 0.6927, 0.4219], ["O", 0.9433, 0.1351, 0.5177], ["O", 0.8067, 0.2637, 0.8104], ["Y", 0.8287, 0.1311, 0.3737], ["O", 0.5092, 0.2533, 0.8182], ["Y", 0.4799, 0.9178, 0.7138], ["O", 0.7766, 0.9043, 0.5823], ["O", 0.4829, 0.9057, 0.8006], ["O", 0.2237, 0.1796, 0.2875], ["Y", 0.1797, 0.6177, 0.5071], ["Y", 0.2075, 0.8027, 0.6213], ["O", 0.1727, 0.6018, 0.6033], ["Y", 0.5153, 0.5928, 0.7045], ["Y", 0.1114, 0.1751, 0.4551], ["O", 0.2697, 0.7774, 0.6997], ["O", 0.995, 0.3201, 0.417], ["O", 0.1294, 0.8966, 0.2977], ["Y", 0.9259, 0.1545, 0.8363], ["Y", 0.9247, 0.1345, 0.6069], ["O", 0.3885, 0.5529, 0.3326], ["O", 0.8632, 0.5486, 0.2524], ["O", 0.4184, 0.9348, 0.2533], ["O", 0.2839, 0.4565, 0.6995], ["O", 0.9571, 0.1681, 0.751], ["O", 0.4759, 0.6051, 0.6157], ["O", 0.1636, 0.0594, 0.396], ["Y", 0.9844, 0.6915, 0.3194], ["Y", 0.4712, 0.2483, 0.7284], ["Y", 0.6068, 0.1706, 0.6263], ["Y", 0.3209, 0.059, 0.28], ["O", 0.0625, 0.6587, 0.8837], ["Y", 0.0154, 0.0026, 0.3288], ["Y", 0.2853, 0.5022, 0.8472], ["O", 0.053, 0.0689, 0.8751], ["O", 0.8492, 0.7862, 0.3345], ["O", 0.0111, 0.3448, 0.6538], ["Y", 0.5786, 0.4875, 0.8306], ["O", 0.5832, 0.1357, 0.7318], ["O", 0.6985, 0.6851, 0.8747], ["O", 0.5617, 0.4746, 0.2926], ["O", 0.7649, 0.5289, 0.5743], ["O", 0.9861, 0.0251, 0.6645], ["O", 0.6866, 0.0609, 0.4535], ["O", 0.4636, 0.936, 0.6138], ["O", 0.5946, 0.7971, 0.2528], ["O", 0.0635, 0.5587, 0.3461], ["Y", 0.1743, 0.9169, 0.4501], ["O", 0.3972, 0.023, 0.8816], ["O", 0.7462, 0.367, 0.6665], ["Y", 0.9021, 0.4663, 0.4082], ["O", 0.1489, 0.9049, 0.8259], ["O", 0.1796, 0.2423, 0.6136], ["Y", 0.278, 0.1368, 0.8415], ["O", 0.1888, 0.6011, 0.7963], ["O", 0.8541, 0.0629, 0.2972], ["H", 0.6211, 0.2044, 0.206], ["H", 0.8891, 0.5502, 0.2155], ["H", 0.5232, 0.7434, 0.2279], ["H", 0.3601, 0.8389, 0.2561], ["H", 0.0601, 0.0868, 0.9133], ["H", 0.4069, 0.0308, 0.9202], ["H", 0.705, 0.0335, 0.9142], ["H", 0.0624, 0.6358, 0.921]]}, "structure_after_r2scan": {"lattice_angstrom": [[11.46, 0.0, 0.0], [-5.73, 9.924, 0.0], [0.0, 0.0, 24.787]], "sites_fractional": [["Mo", 0.1026, 0.6821, 0.0673], ["Se", 0.7698, 0.3487, 0.9995], ["Se", 0.7727, 0.3519, 0.1335], ["Mo", 0.2709, 0.0149, 0.0686], ["Se", 0.9358, 0.6838, 0.0002], ["Se", 0.9362, 0.6831, 0.1343], ["Mo", 0.1047, 0.1826, 0.0679], ["Se", 0.7702, 0.849, 0.0003], ["Se", 0.7718, 0.8493, 0.1352], ["Mo", 0.2705, 0.5149, 0.0677], ["Se", 0.9378, 0.1813, 0.0002], ["Se", 0.9377, 0.1832, 0.1347], ["Mo", 0.4355, 0.8464, 0.0682], ["Se", 0.1044, 0.5152, 0.0003], ["Se", 0.1024, 0.5149, 0.1343], ["Mo", 0.4371, 0.3501, 0.0681], ["Se", 0.106, 0.0156, 0.0013], ["Se", 0.1039, 0.0158, 0.1355], ["Mo", 0.6046, 0.6824, 0.068], ["Se", 0.271, 0.3491, 0.0003], ["Se", 0.2703, 0.3491, 0.1353], ["Mo", 0.7718, 0.0154, 0.0678], ["Se", 0.438, 0.6817, 0.0009], ["Se", 0.436, 0.6799, 0.1348], ["Mo", 0.6047, 0.1838, 0.068], ["Se", 0.2703, 0.8481, 0.0009], ["Se", 0.2683, 0.8463, 0.1353], ["Mo", 0.77, 0.5163, 0.0667], ["Se", 0.437, 0.1834, 0.0016], ["Se", 0.4375, 0.1833, 0.1352], ["Mo", 0.9374, 0.8501, 0.0676], ["Se", 0.6023, 0.5158, 0.0], ["Se", 0.6052, 0.516, 0.1352], ["Mo", 0.9368, 0.3485, 0.0667], ["Se", 0.6027, 0.0147, 0.0019], ["Se", 0.604, 0.0145, 0.1342], ["O", 0.2479, 0.4604, 0.5192], ["O", 0.3973, 0.6969, 0.8808], ["O", 0.0022, 0.6854, 0.6359], ["Y", 0.6366, 0.3967, 0.5162], ["Y", 0.609, 0.7876, 0.8444], ["Y", 0.8489, 0.2545, 0.7173], ["Y", 0.513, 0.8342, 0.4157], ["O", 0.4357, 0.3754, 0.5358], ["Y", 0.8693, 0.2546, 0.4937], ["Y", 0.3301, 0.181, 0.5717], ["O", 0.0209, 0.7059, 0.4188], ["O", 0.5265, 0.1724, 0.5442], ["Y", 0.2743, 0.4481, 0.6037], ["Y", 0.2145, 0.4938, 0.373], ["O", 0.503, 0.6033, 0.7948], ["Y", 0.9324, 0.4649, 0.6005], ["O", 0.4251, 0.1568, 0.6466], ["O", 0.0767, 0.3603, 0.8551], ["O", 0.38, 0.3632, 0.8608], ["O", 0.2953, 0.3571, 0.4125], ["Y", 0.7949, 0.9244, 0.4882], ["O", 0.8131, 0.2411, 0.5759], ["Y", 0.9821, 0.4798, 0.823], ["Y", 0.5893, 0.1601, 0.4036], ["O", 0.7718, 0.7112, 0.6773], ["O", 0.6574, 0.7669, 0.4099], ["O", 0.9433, 0.0266, 0.4088], ["Y", 0.4681, 0.9674, 0.5211], ["O", 0.2833, 0.1787, 0.7553], ["O", 0.4056, 0.9626, 0.4366], ["Y", 0.9293, 0.7868, 0.8404], ["O", 0.881, 0.793, 0.4994], ["O", 0.7547, 0.0647, 0.6641], ["Y", 0.3964, 0.3563, 0.3337], ["O", 0.1989, 0.0675, 0.5045], ["O", 0.7294, 0.321, 0.458], ["Y", 0.6309, 0.6841, 0.3155], ["O", 0.9846, 0.4781, 0.5089], ["O", 0.9686, 0.4791, 0.7345], ["Y", 0.8625, 0.7401, 0.5907], ["Y", 0.431, 0.5106, 0.4715], ["Y", 0.5853, 0.8132, 0.6027], ["O", 0.7217, 0.0211, 0.8763], ["O", 0.4949, 0.2294, 0.3442], ["Y", 0.1739, 0.5526, 0.7091], ["Y", 0.6445, 0.0113, 0.2691], ["Y", 0.6053, 0.1169, 0.8248], ["O", 0.6058, 0.4612, 0.7354], ["O", 0.6042, 0.9944, 0.3531], ["O", 0.8299, 0.8942, 0.8007], ["O", 0.8531, 0.5954, 0.7996], ["O", 0.8032, 0.5296, 0.3619], ["Y", 0.6984, 0.3809, 0.2983], ["O", 0.2499, 0.8278, 0.5318], ["Y", 0.1513, 0.2118, 0.7029], ["Y", 0.8251, 0.5607, 0.7108], ["O", 0.323, 0.642, 0.4351], ["Y", 0.8216, 0.9215, 0.7122], ["O", 0.5473, 0.8256, 0.5116], ["O", 0.7743, 0.2747, 0.3532], ["O", 0.5926, 0.8029, 0.6975], ["O", 0.621, 0.5179, 0.4535], ["O", 0.6619, 0.2062, 0.241], ["Y", 0.2838, 0.7979, 0.842], ["Y", 0.8084, 0.6865, 0.4211], ["O", 0.9621, 0.1312, 0.515], ["O", 0.82, 0.2579, 0.8094], ["Y", 0.8395, 0.1271, 0.3727], ["O", 0.5239, 0.2505, 0.8166], ["Y", 0.4944, 0.9137, 0.7132], ["O", 0.791, 0.8989, 0.5791], ["O", 0.4938, 0.901, 0.8002], ["O", 0.2349, 0.1818, 0.2957], ["Y", 0.1954, 0.6118, 0.5085], ["Y", 0.2207, 0.7979, 0.6221], ["O", 0.1837, 0.5958, 0.6038], ["Y", 0.5275, 0.589, 0.7039], ["Y", 0.1263, 0.172, 0.4519], ["O", 0.2849, 0.7719, 0.6994], ["O", 0.0114, 0.3172, 0.4157], ["O", 0.1118, 0.8855, 0.2868], ["Y", 0.9374, 0.1495, 0.8359], ["Y", 0.9392, 0.1283, 0.605], ["O", 0.4106, 0.5651, 0.3354], ["O", 0.8792, 0.5364, 0.2512], ["O", 0.4165, 0.9519, 0.2636], ["O", 0.2961, 0.4514, 0.701], ["O", 0.9671, 0.1584, 0.7505], ["O", 0.4843, 0.6023, 0.6157], ["O", 0.1812, 0.0248, 0.3878], ["Y", 0.9934, 0.685, 0.3174], ["Y", 0.4875, 0.2447, 0.7264], ["Y", 0.6231, 0.165, 0.6245], ["Y", 0.3045, 0.0415, 0.3128], ["O", 0.0632, 0.6567, 0.8828], ["Y", 0.0092, 0.9899, 0.3244], ["Y", 0.2985, 0.4979, 0.8439], ["O", 0.0826, 0.0906, 0.8744], ["O", 0.8538, 0.7765, 0.3344], ["O", 0.0287, 0.3373, 0.6542], ["Y", 0.5902, 0.4814, 0.8288], ["O", 0.5992, 0.1314, 0.7313], ["O", 0.7105, 0.6772, 0.8743], ["O", 0.5838, 0.4871, 0.2903], ["O", 0.7828, 0.5295, 0.5726], ["O", 0.9973, 0.0188, 0.6635], ["O", 0.706, 0.0602, 0.4527], ["O", 0.4763, 0.9304, 0.6131], ["O", 0.588, 0.7969, 0.2517], ["O", 0.0797, 0.5564, 0.3443], ["Y", 0.1758, 0.8996, 0.4538], ["O", 0.4116, 0.0202, 0.881], ["O", 0.7594, 0.3617, 0.6651], ["Y", 0.9195, 0.4651, 0.4073], ["O", 0.1595, 0.9016, 0.8267], ["O", 0.1946, 0.2349, 0.6135], ["Y", 0.2927, 0.1346, 0.8396], ["O", 0.1999, 0.5997, 0.7961], ["O", 0.8489, 0.0456, 0.2962], ["H", 0.5936, 0.1881, 0.2143], ["H", 0.9264, 0.512, 0.2256], ["H", 0.5009, 0.7372, 0.2362], ["H", 0.3507, 0.8695, 0.2461], ["H", 0.1045, 0.1371, 0.9087], ["H", 0.4193, 0.029, 0.9196], ["H", 0.7106, 0.0274, 0.9146], ["H", 0.0655, 0.6334, 0.9199]]}, "definitions": "The barrier for holes is the channel's valence edge less the insulator's, and that for electrons is the insulator's conduction edge less the channel's. By our own rule, the glass's valence edge passes over one filled level for every 20 anions, which in oxides usually puts it 0.2 to 0.7 eV under the highest, and with nitrogen can put it further. Its conduction edge passes over up to as many empty levels that are spread over fewer than ten atoms.", "run_times": ["r²SCAN and HSE06 on the channel in our DFT code, 2 runs (3 to 12 atoms): 10 to 58 s each on 16 vCPUs (AMD EPYC).", "melt, quench and vibrations of the glass with PET-MAD, 6 runs (100 atoms): 794 to 1,457 s each on 4 vCPUs (AMD EPYC, Intel Xeon).", "r²SCAN relaxation of the glass in our DFT code, 6 runs (100 atoms): 71 to 793 s each on 16 vCPUs (AMD EPYC, Intel Xeon).", "levels of the glass in our DFT code, once with HSE06 and twice with dielectric-dependent PBE0, 6 runs (100 atoms): 268 to 374 s each on 16 vCPUs (AMD EPYC, Intel Xeon).", "melt and quench of the film with PET-MAD, 16 runs (127 atoms): 957 to 2,877 s each on 4 vCPUs (AMD EPYC, Intel Xeon).", "relaxation of the sheet on the film with PET-MAD and D3, 16 runs (163 atoms): 253 to 617 s each on 4 vCPUs (AMD EPYC, Intel Xeon).", "r²SCAN+rVV10 relaxation of the stack in our DFT code, 16 runs (163 atoms): 69 to 204 s each on 16 vCPUs (AMD EPYC, Intel Xeon)."]}